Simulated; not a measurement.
{"formula": "IrSe2", "space_group": "Pnma", "property": "Seebeck coefficient against doping and temperature", "of": {"carriers": "electrons"}, "method": {"name": "Boltzmann equation at a constant relaxation time, on r²SCAN's bands with spin–orbit coupling", "program": "The DFT code and BoltzTraP2 26.3.1", "known_error": "In our tests on six undoped semimetals at 300 K, it had the wrong sign in four, and missed the measured coefficients by 9 to 177 μV/K. In later tests with the DFT code on ScAs and WSi₂, whose bands overlap by over 1 eV, it had the right signs, and missed their small coefficients by up to 7 μV/K. Our only test on a doped crystal whose bands overlap by over 0.1 eV in r²SCAN was Cu₃SbSe₄, which is really a semiconductor, and there it missed measured coefficients by up to 340 μV/K. Our checks add no k-points between the lines that a note describes, so a value can occasionally be off by several times what they show, above all where many bands cross near an edge, as in a supercell."}, "notes": ["Each mass is that of one parabolic band with as many electrons and the same conductivity or Seebeck coefficient. Those are of the electrons alone, and count the undoped crystal's own among them.", "The values without an axis are for grains of all orientations side by side.", "While one sign of carrier conducts, the coefficient depends on how the relaxation time changes with energy, and not on its length. The second set of values has scattering in proportion to the density of states, which in doped crystals missed measurements by more, nearly always falling short, and sometimes had the wrong sign. Among undoped semimetals it had the measured sign in CoSi, NbP, NbAs, TaAs and ScAs, but on r²SCAN's bands not in Fe₂VAl.", "The highest power factor is sought among the dopings of 10¹⁷ to 10²¹ per cm³ that give the coefficient the carriers' own sign, and leave the Fermi level within 0.5 eV of the overlap.", "Doping only moves the Fermi level in the static crystal's bands, which is crude at 10²¹ per cm³. Phonon drag and polarons are left out, and whether the crystal can be so doped or so heated isn't calculated.", "The remaining notes are on the crystal's structure and ground state.", "A crystal with this formula and space group has been made, but this one began from another, predicted structure, and needn't have the same arrangement of atoms."], "caution": "Some of these results are doubtful; see the notes after them.", "values": {"net_doping_per_cm3": [1e+18, 1e+19, 1e+20, 1e+21], "seebeck_coefficient_microvolt_per_K": {"300 K": [17, 17, 14, -16], "600 K": [17, 17, 15, -12], "900 K": [15, 15, 13, -8]}, "seebeck_coefficient_with_scattering_by_density_of_states_microvolt_per_K": {"300 K": [18, 18, 16, -13], "600 K": [8, 8, 7, -10], "900 K": [0, 0, -1, -11]}, "seebeck_coefficient_by_axis_microvolt_per_K": {"a": {"300 K": [28, 28, 24, -11], "600 K": [35, 35, 33, 7], "900 K": [41, 40, 39, 21]}, "b": {"300 K": [9, 9, 7, -14], "600 K": [0, -1, -2, -23], "900 K": [-12, -13, -14, -27]}, "c": {"300 K": [-18, -19, -22, -40], "600 K": [-23, -23, -28, -60], "900 K": [-30, -30, -35, -69]}}, "conductivity_over_relaxation_time_1e18_per_ohm_m_s": {"300 K": [61, 61, 60, 62], "600 K": [70, 70, 69, 69], "900 K": [78, 78, 77, 77]}, "conductivity_over_relaxation_time_by_axis_1e18_per_ohm_m_s": {"a": {"300 K": [99, 99, 97, 95], "600 K": [120, 120, 110, 110], "900 K": [130, 130, 130, 120]}, "b": {"300 K": [70, 70, 69, 71], "600 K": [76, 76, 76, 79], "900 K": [81, 81, 82, 86]}, "c": {"300 K": [15, 15, 15, 21], "600 K": [19, 19, 19, 23], "900 K": [24, 24, 24, 28]}}, "undoped_seebeck_coefficient_microvolt_per_K": {"300 K": 17, "600 K": 17, "900 K": 15}, "undoped_seebeck_coefficient_with_scattering_by_density_of_states_microvolt_per_K": {"300 K": 18, "600 K": 8, "900 K": 0}, "undoped_seebeck_coefficient_by_axis_microvolt_per_K": {"a": {"300 K": 28, "600 K": 35, "900 K": 41}, "b": {"300 K": 9, "600 K": 0, "900 K": -12}, "c": {"300 K": -18, "600 K": -23, "900 K": -30}}, "undoped_conductivity_over_relaxation_time_1e18_per_ohm_m_s": {"300 K": 61, "600 K": 70, "900 K": 78}, "undoped_conductivity_over_relaxation_time_by_axis_1e18_per_ohm_m_s": {"a": {"300 K": 99, "600 K": 120, "900 K": 130}, "b": {"300 K": 70, "600 K": 76, "900 K": 81}, "c": {"300 K": 15, "600 K": 19, "900 K": 24}}, "undoped_carriers_of_each_sign_per_cm3": {"300 K": 5.2e+20, "600 K": 6.9e+20, "900 K": 9.2e+20}, "fermi_level_above_the_conduction_band_bottom_eV": {"300 K": [0.19, 0.19, 0.2, 0.27], "600 K": [0.19, 0.19, 0.2, 0.26], "900 K": [0.2, 0.2, 0.2, 0.26]}, "conductivity_mass_in_electron_masses": {"300 K": [0.56, 0.56, 0.56, 0.63], "600 K": [0.63, 0.63, 0.63, 0.71], "900 K": [0.73, 0.73, 0.73, 0.8]}, "seebeck_mass_in_electron_masses": {"300 K": [1.8, 1.8, 1.8, 1.9], "600 K": [1.7, 1.7, 1.7, 1.7], "900 K": [1.6, 1.6, 1.6, 1.5]}, "highest_power_factor_over_relaxation_time_1e10_W_per_m_K2_s": {"300 K": null, "600 K": null, "900 K": null}, "doping_at_that_power_factor_per_cm3": {"300 K": null, "600 K": null, "900 K": null}, "seebeck_coefficient_at_that_power_factor_microvolt_per_K": {"300 K": null, "600 K": null, "900 K": null}, "overlap_of_these_bands_eV": 0.32}, "structure": {"cell": {"a": 12.444, "b": 3.746, "c": 5.115}, "sites": [["Ir", "4c", 0.1348, 0.25, 0.0278], ["Se", "4c", 0.3088, 0.25, 0.8066], ["Se", "4c", 0.4475, 0.25, 0.2707]], "relaxed_in": "r²SCAN", "starting_structure": "a calculated one from the Alexandria database"}, "ground_state": {"method": "r²SCAN", "program": "dft", "energy_above_hull_meV_per_atom": 33, "magnetic_order": "none"}, "notes_on_the_results": {"notes": ["The undoped crystal's own electrons and holes change the coefficient by 10 μV/K or more up to 10²¹ per cm³ at 300 K, up to 10²¹ at 600 K and up to 10²¹ at 900 K, and the second set's often at heavier doping and lower temperature too. Those values, of which some even have their sign reversed, hang on the overlap, and on giving electrons and holes the same relaxation time. r²SCAN can close a real gap.", "The bands have an overlap of 0.32 eV, against an overlap of 0.40 eV without spin–orbit coupling. A narrow gap or an overlap can change much with the method, and these results with it.", "The sums count the calculated bands' states within 1.2 eV of the band edges, with BoltzTraP2's limit on the Fermi function's argument (fd._FD_XMAX) set to 60. For the second set, our script finds the mean squared velocity at each energy in bins of 0.005 meV, on up to eight randomly shifted k-meshes.", "BoltzTraP2 interpolated the bands from 3,041 k-points that symmetry leaves distinct, and misses further points near the edges by about 1 meV. The crystal's lattice planes lie up to 12.4 Å apart, so each k-point near a band edge was put on a line of 16 across the zone, at right angles to those planes. As a check, the sums were repeated with lines of half as many, and with a Fourier series that is smoother from one line to the next, and on a coarser mesh of the interpolated bands, each time with other random shifts. That changes the given tables of Seebeck coefficients and conductivities by 4% or less, with a coefficient's size taken as at least 86 μV/K and at most 500. Any that it changes by over 5%, or doesn't give, is null, as is an axis's coefficient wherever its conductivity is. So is any mass or power factor that rests on one, or itself changes by over 10%, or whose best doping isn't settled.", "If the real crystal has a gap, even HSE06 may leave it too narrow or closed, since the structure was relaxed without one, which can move the bonds that set it.", "The undoped values hang on the overlap, and the coefficient above all on the assumption that electrons and holes have the same relaxation time.", "The remaining notes are on the crystal's structure and ground state.", "The crystal lies 33 meV per atom above another structure of this formula, a measured one (COD 9009096) in space group Pnma too but with its atoms arranged differently."]}, "run_times": {"this_property": ["r²SCAN+SOC single point with band energies, 7 runs (12 atoms, 240 k-points): from 57 s (bands at 44 k-points) to 2.0 min (bands at 128 k-points) on 16 vCPUs (Intel Xeon), summing to 12 min.", "r²SCAN+SOC single point with band energies, 12 runs (12 atoms, 240 k-points, bands at 191 k-points): 74 s to 4.8 min each on 16 vCPUs (Intel Xeon), summing to 39 min.", "BoltzTraP2, band interpolation and Boltzmann transport, 4 runs (12 atoms, 10 bands): from 58 s (2,029 irreducible k-points) to 2.3 min (3,041 irreducible k-points) on 4 vCPUs (AMD EPYC), summing to 6.4 min.", "Together these used 14 vCPU-hours."]}}